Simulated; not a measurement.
{"material": "amorphous Sb₃₄Ge₆Se₆₀", "nominal_atomic_percent": {"Ge": 6.0, "Sb": 34.0, "Se": 60.0}, "how_its_cells_were_made": "A learned potential (a NEP) cooled 6 melts of about 100 atoms (starting temperature 1200 K) at 0.7 K/ps, under 0.3 GPa, and another, PET-MAD, annealed them. VASP, in r²SCAN+rVV10 without spin, then relaxed each glass's atoms and volume at 0 K. The melts were cooled under a load, which was chosen to bring six trial glasses near their measured densities. So fast a quench leaves more disorder than a real glass has, and the composition may really crystallise or unmix.", "cells": 5, "density": {"method": "The volume that VASP's r²SCAN+rVV10 gave after the learned potential's quench.", "known_error": "It was about 4% under the measured density in 32 chalcogenide glasses and films.", "g_per_cm3": 4.99}, "thermal_conductivity": {"method": "Calculated by the harmonic theory of Allen and Feldman, in r²SCAN+rVV10 without spin, by our plane-wave PAW DFT code. That relaxed each cell's atoms again at its volume, to 0.003 eV/Å, and found its force constants by perturbation theory, at 300 eV and Γ. They were interpolated to 4×4×4 wavevectors, with the long-ranged forces of the Born charges. A mode's diffusivity sums its couplings to the others by the heat flux, and we gave that sum's delta function a Gaussian's standard deviation of 0.33 to 0.35 meV, which is four spacings of the lower half of the modes. The modes have Bose–Einstein statistics, and the structure is frozen at every temperature. Anharmonicity, the long free paths of sound waves, any electrons' heat and a film's interfaces are left out.", "known_error": "It usually reads low, and it failed its check on changes. For about 35 chalcogenide glasses and films at room temperature, it gave a median of about 0.75 of the measured value, and 0.6 to 1.15 for eight in ten. Most bulk selenides read about 0.7, as did Ge₂Sb₂Te₅, the best-measured film, while one laboratory's films and two Te-rich glasses mostly read high. It followed the changes among bulk Ge–Ga–Se glasses, but among like tellurides it did worse than assuming none. Other temperatures are unchecked, and many such glasses soften or crystallise below 600 K.", "numerical_tests": "In tests on about ten chalcogenide cells, another k-point moved the value at 300 K by up to 4%, and the recommended 500 eV by about 1% at most. Leaving out the Born charges' forces lowered it by 2 to 6%. VASP's force constants, with our own sum, gave 7% more in one cell. Twice the atoms moved GeSe₂'s by −1 ± 3%.", "at_300_k_w_per_m_k": 0.164, "its_standard_error_over_the_cells": 0.004, "by_cell_at_300_k_w_per_m_k": {"1": 0.17, "2": 0.17, "3": 0.171, "4": 0.159, "5": 0.151}, "thermal_diffusivity_at_300_k_mm2_per_s": 0.128, "by_temperature_w_per_m_k": {"100 K": 0.147, "150 K": 0.157, "200 K": 0.161, "250 K": 0.163, "300 K": 0.164, "400 K": 0.165, "500 K": 0.166, "600 K": 0.166}}, "minimum_thermal_conductivity": {"method": "Cahill and Pohl's formula, for comparison, with the speeds of sound from Voigt's averages of VASP's r²SCAN+rVV10 elastic constants. For those a learned potential proposed how the ions follow a strain.", "known_error": "It reads high. For about 35 chalcogenides, the value at 300 K was a median 1.3 times the measured one, and 1.1 to 2.1 for eight in ten. Such cells' Young's moduli average about 14% under the measured ones, so the speeds are probably a little low.", "longitudinal_and_transverse_speeds_km_per_s": [2.25, 1.22], "at_300_k_w_per_m_k": 0.26, "at_high_temperature_w_per_m_k": 0.27}, "thermodynamics": {"method": "Our harmonic sums over the same r²SCAN+rVV10 modes of our DFT code, at constant volume.", "known_error": "They weren't checked against measurements. They leave out anharmonicity, expansion, the glass transition and the configurational entropy.", "heat_capacity_j_per_g_k": {"100 K": 0.201, "150 K": 0.232, "200 K": 0.246, "250 K": 0.254, "300 K": 0.258, "400 K": 0.262, "500 K": 0.264, "600 K": 0.265}, "vibrational_entropy_at_300_k_j_per_k_and_mole_of_atoms": 44.2, "zero_point_energy_mev_per_atom": 22.9}, "vibrations": {"method": "Our sums over the same harmonic r²SCAN+rVV10 modes and Allen–Feldman diffusivities of our DFT code, with the cells pooled. A participation ratio is 1 where all atoms share a mode's energy equally.", "known_error": "They weren't checked against measurements. In four cells of various glasses, VASP's wavenumbers agreed within about 5 cm⁻¹ (root mean square). So small a cell describes the lowest band poorly, and overstates a localised mode's participation ratio.", "columns": ["per cent of the modes", "their mean diffusivity in mm²/s", "per cent of the conductivity at 300 K", "their mean participation ratio at Γ", "per cent of the infrared intensity at Γ, by the Born charges of every cell"], "by_wavenumber_per_cm": {"0 to 20": [3.0, 0.452, 11.2, 0.43, 0.6], "20 to 40": [9.3, 0.29, 22.0, 0.47, 2.3], "40 to 60": [11.7, 0.209, 19.9, 0.48, 4.5], "60 to 80": [12.9, 0.145, 15.1, 0.44, 6.4], "80 to 100": [11.3, 0.112, 10.2, 0.41, 8.4], "100 to 120": [8.1, 0.078, 5.0, 0.29, 8.0], "120 to 140": [4.1, 0.051, 1.6, 0.15, 7.5], "140 to 160": [4.0, 0.064, 2.0, 0.12, 12.6], "160 to 180": [6.1, 0.064, 3.0, 0.18, 15.9], "180 to 200": [9.2, 0.066, 4.6, 0.27, 13.2], "200 to 220": [11.0, 0.055, 4.5, 0.26, 9.4], "220 to 240": [4.0, 0.024, 0.7, 0.12, 2.3], "240 to 260": [0.8, 0.004, 0.0, 0.03, 1.2], "260 to 280": [1.9, 0.005, 0.1, 0.04, 3.0], "280 to 300": [2.0, 0.007, 0.1, 0.04, 3.4], "300 to 320": [0.7, 0.005, 0.0, 0.03, 1.4]}}, "dielectric_response": {"method": "Perturbation theory in r²SCAN+rVV10 by our DFT code, on one shifted k-point, with the ions' part from the harmonic modes at Γ. One soft mode can dominate that part in a cell, so these are medians over every cell.", "known_error": "These weren't checked against measurements, and defect levels in a quenched cell's gap can inflate them. In 99 chalcogenide cells the electronic constant was a median 6% above that of a method in VASP, and the static one 9%. In every cell, the program warned that the k-points may be too few for this response.", "electronic_dielectric_constant": 9.9, "static_dielectric_constant": 26.0, "mean_born_charges_e": {"Ge": 2.5, "Sb": 3.04, "Se": -1.98}}, "notes_on_the_results": {"remarks": ["One melt gave no relaxation. The relaxation stalled."]}, "run_times": ["r²SCAN+rVV10 relaxation, perturbation theory with a field and Allen–Feldman sums in our DFT code, 5 runs (100 atoms): 1,057 to 1,159 s each on 16 vCPUs (AMD EPYC)."]}